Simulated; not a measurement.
{"formula": "Rb2AgHgCl6", "space_group": "P2_1/c", "property": "relaxed structure and formation energy", "method": {"name": "r²SCAN+rVV10", "program": "dft"}, "notes": ["The values with spin–orbit coupling rest on a further run, with no atom moved and the spins started along c. All the others leave it out.", "The hull is built from a list of measured and predicted phases of these elements, in the same method. Most of those were relaxed by a learned potential and then loosely by DFT, which in a few left the potential's cell as it was.", "In our tests the cohesive energies of 22 transition metals missed by 0.4 eV per atom on average, and a compound carries its elements' errors in proportion.", "A label such as Cl1 counts that element's sites, in the structure's order.", "The formation energy is relative to bcc Rb, fcc Ag, solid Hg and Cl₂ molecules.", "Our list of phases has no other structure of this formula, so none was compared.", "Its gap is called direct or indirect in the zone of the magnetic cell, which is twice as large as the crystal's primitive cell and folds its bands.", "Without a U, the gap in r²SCAN+rVV10 of a compound with moments on an open d shell can be several times too narrow.", "r²SCAN+rVV10 can choose the wrong magnetic order, or give one to a crystal that really has none."], "caution": "Some of these results are doubtful; see the notes after them.", "structure": {"cell": {"a": 7.536, "b": 7.173, "c": 12.688, "beta": 125.2}, "sites": [["Rb", "4e", 0.2493, 0.03, 0.7491], ["Ag", "2a", 0, 0, 0], ["Hg", "2d", 0.5, 0, 0.5], ["Cl", "4e", 0.1735, 0.005, 0.2339], ["Cl", "4e", 0.2284, 0.7324, 0.0282], ["Cl", "4e", 0.3353, 0.2354, 0.0291]], "relaxed_in": "r²SCAN+rVV10", "before_relaxation": {"source": "a calculated one from the Alexandria database", "space_group": "P2_1/c", "cell": {"a": 7.829, "b": 7.394, "c": 13.002, "beta": 125.23}, "sites": [["Rb", "4e", 0.2423, 0.0279, 0.7474], ["Ag", "2a", 0, 0, 0], ["Hg", "2d", 0.5, 0, 0.5], ["Cl", "4e", 0.163, 0.0179, 0.2298], ["Cl", "4e", 0.2291, 0.7387, 0.0344], ["Cl", "4e", 0.3498, 0.2428, 0.033]]}}, "values": {"formation_energy_eV_per_atom": -1.391, "energy_above_hull_meV_per_atom": 28, "cohesive_energy_eV_per_atom": 2.74, "band_gap_eV": 0.34, "gap_is_direct": false, "least_direct_gap_eV": 0.43, "density_g_per_cm3": 4.1, "volume_Å3_per_atom": 28.02, "magnetic_order": "antiferromagnetic", "kind_of_order_is_decided_in_this_method": true, "net_moment_μB_per_formula_unit": 0.0, "formation_energy_with_spin_orbit_eV_per_atom": -1.39, "band_gap_with_spin_orbit_eV": 0.33, "dimensions_of_bonding": 3, "is_polar": false, "nearest_neighbours_Å": {"Hg–Cl": 2.41, "Ag–Cl": 2.46, "Rb–Cl": 3.3}, "neighbours": {"Rb": "9 Cl at 3.30 to 3.87 Å [3 more Cl at 4.21 to 4.29 Å]", "Ag": "6 Cl (4 at 2.46 and 2 at 2.88 Å) [AgCl₆ octahedron, uneven bonds]", "Hg": "6 Cl (2 at 2.41, 2 at 2.81 and 2 at 2.82 Å, the nearest two 180° apart)", "Cl1": "1 Ag at 2.46 Å, 1 Hg at 2.81 Å (Ag–Cl–Hg 160°) and 3 Rb (1 at 3.32, 1 at 3.37 and 1 at 3.87 Å)", "Cl2": "1 Ag at 2.46 Å, 1 Hg at 2.82 Å (Ag–Cl–Hg 160°) and 3 Rb (1 at 3.30, 1 at 3.58 and 1 at 3.68 Å)", "Cl3": "1 Hg at 2.41 Å, 1 Ag at 2.88 Å (Hg–Cl–Ag 159°) and 3 Rb (1 at 3.34, 1 at 3.54 and 1 at 3.62 Å)"}, "lowest_mixture_of_other_formulas": [{"formula": "RbAgCl3", "space_group": "Pm-3m", "share_of_atoms": 0.5, "formation_energy_eV_per_atom": -1.366, "structure_is_from": "the Materials Project"}, {"formula": "RbHgCl3", "space_group": "Pnma", "share_of_atoms": 0.5, "formation_energy_eV_per_atom": -1.474, "structure_is_by_analogy": true}], "energy_above_that_mixture_meV_per_atom": 28}, "notes_on_the_results": {"notes": ["DFT reaches this structure both by itself and after a learned potential has taken the relaxation's first steps. No distortion of lower symmetry was looked for, except any that an order of spins or orbitals brings, so the crystal may be unstable against one.", "Through its 6 Cl, Ag shares corners with 6 Hg. Through its 6 Cl, Hg shares corners with 6 Ag. That count leaves out Rb.", "Spin–orbit coupling changes the gap by at most a third, and on average narrows the direct gaps by under a third of the least one, so the bands are taken not to be inverted by it. Its band edges weren't searched for again with spin–orbit coupling, so its gap with that may be too wide."], "on_the_method": {"known_error": "On compounds with a large volume per atom in our tests, it missed measured formation enthalpies by 0.06 eV per atom and volumes by 1.7% on average. Its competing phases and elements may have used any of our builds. Put on one zero, their energies agreed within 0.13 meV per atom in nine of ten, but about one magnetic run in fifty ended in another state."}}, "run_times": {"relaxation_and_ground_state": ["The learned potential PET-MAD, first guess at the structure, which DFT may not use (20 atoms): 15 s on 4 vCPUs (AMD EPYC).", "r²SCAN+rVV10 single point, 13 runs: from 8 s (20 atoms, 18 k-points, spin-polarised) to 88 s (40 atoms, 80 k-points, spin-polarised) on 16 vCPUs (Intel Xeon), summing to 5.5 min.", "r²SCAN+rVV10 relaxation, 3 runs (20 atoms, spin-polarised): from 19 s (36 k-points, 2 steps) to 71 s (72 k-points, 6 steps) on 16 vCPUs (Intel Xeon), summing to 1.9 min.", "r²SCAN+rVV10 single point with band energies, 4 runs (40 atoms, spin-polarised): from 63 s (12 k-points, bands at 16 k-points) to 4.7 min (80 k-points, bands at 83 k-points) on 16 vCPUs, summing to 11 min.", "r²SCAN+rVV10+SOC single point with band energies (40 atoms, 12 k-points, bands at 16 k-points): 1.7 min on 16 vCPUs (AMD EPYC).", "Together these used 5.3 vCPU-hours."]}}